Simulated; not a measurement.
{"formula": "Ti5Ga2C3", "space_group": "R-3m", "property": "electric field gradients and quadrupole couplings", "method": {"name": "r²SCAN", "program": "dft", "known_error": "In our tests on 74 crystals, 83 quadrupole couplings of various elements lay typically 10% from the measured ones, and within 25% four times in five, though small ones can be far off."}, "notes": ["The gradients are for atoms at rest. Vzz is the tensor's principal value of largest size. A coupling is the size of eQVzz/h, for the isotope's tabulated quadrupole moment Q (Stone, IAEA, INDC(NDS)-0833, 2021). A site's number counts its element's sites in the structure's order."], "values": {"sites": {"Ti1": {"Vzz_1e21_V_per_m2": -0.43, "asymmetry": 0.0, "isotope": "49Ti", "quadrupole_coupling_size_MHz": 2.58, "highest_NQR_line_MHz": 0.553}, "Ti2": {"Vzz_1e21_V_per_m2": 1.93, "asymmetry": 0.0, "isotope": "49Ti", "quadrupole_coupling_size_MHz": 11.5, "highest_NQR_line_MHz": 2.47}, "Ti3": {"Vzz_1e21_V_per_m2": 2.46, "asymmetry": 0.0, "isotope": "49Ti", "quadrupole_coupling_size_MHz": 14.7, "highest_NQR_line_MHz": 3.15}, "Ga": {"Vzz_1e21_V_per_m2": -15.5, "asymmetry": 0.0, "Vzz_axis": "along c", "isotope": "69Ga", "quadrupole_coupling_size_MHz": 64.2, "highest_NQR_line_MHz": 32.1}, "C1": {"Vzz_1e21_V_per_m2": 0.23, "asymmetry": 0.0}, "C2": {"Vzz_1e21_V_per_m2": 0.45, "asymmetry": 0.0}}}, "structure": {"cell": {"a": 3.074, "c": 47.414}, "sites": [["Ti", "3a", 0, 0, 0], ["Ti", "6c", 0, 0, 0.1908], ["Ti", "6c", 0, 0, 0.2835], ["Ga", "6c", 0, 0, 0.0964], ["C", "3b", 0, 0, 0.5], ["C", "6c", 0, 0, 0.3606]], "relaxed_in": "r²SCAN", "starting_structure": "a calculated one, made by putting other elements into a structure from the Materials Project or the Crystallography Open Database and relaxing it with the learned potential PET-OMat"}, "ground_state": {"method": "r²SCAN", "program": "dft", "energy_above_hull_meV_per_atom": 0, "magnetic_order": "none"}, "notes_on_the_results": {"notes": ["By Löwdin's projections, Ga's p orbital along the axis of Vzz holds 1.08 electrons, and the two across it 0.66 each on average. These counts move charge from anions to cations, so they compare only between sites with like neighbours, and to about 0.03 electron. In our tests such counts followed large changes of a gradient, but not always those of about 10%.", "At Ti1, Ti2, Ti3, C1 and C2, a coarser mesh of k-points may change the gradient by up to a quarter, or by 0.04 × 10²¹ V/m² where it is small."]}, "run_times": {"this_property": ["r²SCAN single point with electric field gradients, 2 runs (10 atoms): 7 s (1,728 k-points) and 12 s (3,136 k-points) on 16 vCPUs (AMD EPYC).", "r²SCAN single point (10 atoms, 1,024 k-points): 16 s on 4 vCPUs (AMD EPYC).", "Together these used 6.1 vCPU-minutes."]}}